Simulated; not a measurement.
{"series": "Core levels of the products of the adsorption of HF on α-Al₂O₃(0001)", "what_changes": "how the surface is ended", "about": "These values are gathered from the members' own records, and the series may have further members that aren't given here. A pair of members is compared in the methods that have both. The methods disagree on it if two put it in opposite orders, each by more than any stated margin, and it's otherwise too close to tell if one is within that margin. Signs are counted likewise. A percentage is null where the mean size is within the margin. Agreement between methods doesn't show that they're right.", "quantities": [{"quantity": "F 1s binding energy from the clean face's vacuum level, in eV", "methods_and_checks": ["Plane-wave PAW DFT in VASP 6.6.1, as the difference of total energies with and without a core hole, corrected on a surface for the hole's periodic images. Each functional takes the same structure, which r²SCAN+rVV10 in our DFT code relaxed, mostly from a learned potential's proposal. Each element's binding energies are tied to one measured line, so the functionals' agreement on their size shows little, and it's their changes between members that test them. The runs have a frozen core, and on our test molecules r²SCAN's 2p shifts of Al, Si, P and S were on average 6 to 7% larger than all-electron PySCF's, by up to 0.6 eV, and some metals' were off by as large a share or more. A small shift whose initial- and final-state parts nearly cancel can be off by a larger one. A member with unlike atoms of an element gives the sort that its note names. Unless the quantity names an element, that atom can be of another element from one member to the next, as the one that binds comes first. Outside metals each face has its own zero, its vacuum level, so a change of binding energy between faces includes that of their potentials, and spectra wouldn't show it as it stands. Members can differ in their site and coverage, and their own records have the known errors."], "members": [{"member": "bare α-Al₂O₃(0001)", "note": "1s of F, bonded to Al of the surface; its sort is unchecked against measurements", "r²SCAN": 689.57, "HSE06": 689.48, "PBEsol": 689.61}, {"member": "hydroxylated α-Al₂O₃(0001), with 5.1 terminal OH and 5.1 bridging OH per nm²", "note": "1s of F, bonded to Al of the surface; its sort is unchecked against measurements", "r²SCAN": 691.03, "HSE06": 690.98, "PBEsol": 690.96}], "agreement": {"margin": 0.1, "all methods": {"on_each_member's_sign": {"agree": 2, "disagree": 0}, "on_each_pair's_order": {"agree": 1, "disagree": 0}}, "HSE06 against r²SCAN": {"on_each_member's_sign": {"agree": 2, "disagree": 0}, "on_each_pair's_order": {"agree": 1, "disagree": 0}, "mean_difference": -0.07, "mean_absolute_difference_as_percent_of_the_mean_size": 0.0, "mean_absolute_difference_in_changes_between_members_as_percent_of_their_mean_size": 2.7}, "PBEsol against r²SCAN": {"on_each_member's_sign": {"agree": 2, "disagree": 0}, "on_each_pair's_order": {"agree": 1, "disagree": 0}, "mean_difference": -0.015, "mean_absolute_difference_as_percent_of_the_mean_size": 0.0, "mean_absolute_difference_in_changes_between_members_as_percent_of_their_mean_size": 7.5}}}, {"quantity": "shift from free HF's F bonded to H, in eV", "methods_and_checks": ["Plane-wave PAW DFT in VASP 6.6.1, as the difference of total energies with and without a core hole, corrected on a surface for the hole's periodic images. Each functional takes the same structure, which r²SCAN+rVV10 in our DFT code relaxed, mostly from a learned potential's proposal. Each element's binding energies are tied to one measured line, so the functionals' agreement on their size shows little, and it's their changes between members that test them. The runs have a frozen core, and on our test molecules r²SCAN's 2p shifts of Al, Si, P and S were on average 6 to 7% larger than all-electron PySCF's, by up to 0.6 eV, and some metals' were off by as large a share or more. A small shift whose initial- and final-state parts nearly cancel can be off by a larger one. A member with unlike atoms of an element gives the sort that its note names. Unless the quantity names an element, that atom can be of another element from one member to the next, as the one that binds comes first. Outside metals each face has its own zero, its vacuum level, so a change of binding energy between faces includes that of their potentials, and spectra wouldn't show it as it stands. Members can differ in their site and coverage, and their own records have the known errors."], "members": [{"member": "bare α-Al₂O₃(0001)", "note": "1s of F, bonded to Al of the surface; counted from free HF's F bonded to H; its sort is unchecked against measurements", "r²SCAN": -4.74, "HSE06": -4.83, "PBEsol": -4.7}, {"member": "hydroxylated α-Al₂O₃(0001), with 5.1 terminal OH and 5.1 bridging OH per nm²", "note": "1s of F, bonded to Al of the surface; counted from free HF's F bonded to H; its sort is unchecked against measurements", "r²SCAN": -3.28, "HSE06": -3.33, "PBEsol": -3.34}], "agreement": {"margin": 0.1, "all methods": {"on_each_member's_sign": {"agree": 2, "disagree": 0}, "on_each_pair's_order": {"agree": 1, "disagree": 0}}, "HSE06 against r²SCAN": {"on_each_member's_sign": {"agree": 2, "disagree": 0}, "on_each_pair's_order": {"agree": 1, "disagree": 0}, "mean_difference": -0.07, "mean_absolute_difference_as_percent_of_the_mean_size": 1.7, "mean_absolute_difference_in_changes_between_members_as_percent_of_their_mean_size": 2.7}, "PBEsol against r²SCAN": {"on_each_member's_sign": {"agree": 2, "disagree": 0}, "on_each_pair's_order": {"agree": 1, "disagree": 0}, "mean_difference": -0.01, "mean_absolute_difference_as_percent_of_the_mean_size": 1.2, "mean_absolute_difference_in_changes_between_members_as_percent_of_their_mean_size": 6.8}}}, {"quantity": "shift from the substrate's own line, of a surface atom that the species has changed, in eV", "methods_and_checks": ["Plane-wave PAW DFT in VASP 6.6.1, as the difference of total energies with and without a core hole, corrected on a surface for the hole's periodic images. Each functional takes the same structure, which r²SCAN+rVV10 in our DFT code relaxed, mostly from a learned potential's proposal. Each element's binding energies are tied to one measured line, so the functionals' agreement on their size shows little, and it's their changes between members that test them. The runs have a frozen core, and on our test molecules r²SCAN's 2p shifts of Al, Si, P and S were on average 6 to 7% larger than all-electron PySCF's, by up to 0.6 eV, and some metals' were off by as large a share or more. A small shift whose initial- and final-state parts nearly cancel can be off by a larger one. A member with unlike atoms of an element gives the sort that its note names. Unless the quantity names an element, that atom can be of another element from one member to the next, as the one that binds comes first. Outside metals each face has its own zero, its vacuum level, so a change of binding energy between faces includes that of their potentials, and spectra wouldn't show it as it stands. Members can differ in their site and coverage, and their own records have the known errors."], "members": [{"member": "bare α-Al₂O₃(0001)", "note": "2p3/2 of surface Al bonded to 3 O, and to F of the species; its sort is unchecked against measurements", "r²SCAN": -0.1, "HSE06": -0.04, "PBEsol": 0.0}, {"member": "hydroxylated α-Al₂O₃(0001), with 5.1 terminal OH and 5.1 bridging OH per nm²", "note": "2p3/2 of surface Al bonded to 3 O, and to F of the species; its sort is unchecked against measurements", "r²SCAN": 0.16, "HSE06": 0.21, "PBEsol": 0.25}], "agreement": {"margin": 0.1, "all methods": {"on_each_member's_sign": {"agree": 1, "disagree": 0, "too_close_to_tell": 1}, "on_each_pair's_order": {"agree": 1, "disagree": 0}}, "HSE06 against r²SCAN": {"on_each_member's_sign": {"agree": 1, "disagree": 0, "too_close_to_tell": 1}, "on_each_pair's_order": {"agree": 1, "disagree": 0}, "mean_difference": 0.055, "mean_absolute_difference_as_percent_of_the_mean_size": 42.3, "mean_absolute_difference_in_changes_between_members_as_percent_of_their_mean_size": 3.8}, "PBEsol against r²SCAN": {"on_each_member's_sign": {"agree": 1, "disagree": 0, "too_close_to_tell": 1}, "on_each_pair's_order": {"agree": 1, "disagree": 0}, "mean_difference": 0.095, "mean_absolute_difference_as_percent_of_the_mean_size": 73.1, "mean_absolute_difference_in_changes_between_members_as_percent_of_their_mean_size": 3.8}}}]}